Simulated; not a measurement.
{"series": "Ions by the loss of Et from GeEtClₙ, in the gas", "what_changes": "the number of Cl ligands, n", "about": "These values are gathered from the members' own records, and the series may have further members that aren't given here. A pair of members is compared in the methods that have both. The methods disagree on it if two put it in opposite orders, each by more than any stated margin, and it's otherwise too close to tell if one is within that margin. Signs are counted likewise. A percentage is null where the mean size is within the margin. Agreement between methods doesn't show that they're right.", "quantities": [{"quantity": "the threshold at 0 K of dissociative attachment, with the electron on what is lost, in eV", "methods_and_checks": ["A threshold is the least energy that an electron has to bring for the parts at rest, with no barrier or resonance calculated, and a negative one means that the step gives out energy. Single points in PySCF, in a triple-zeta basis with diffuse functions (quadruple zeta for CCSD(T)), on ωB97X-D3(BJ) structures, with a shared spin–orbit shift and, unless the value is vertical, zero-point energy. A member may never have been made. Each ion has the lowest form that any start reached. Other isomers weren't searched for, and may lie lower. Thresholds of attachment aren't checked against measurements."], "members": [{"member": "e⁻ + GeEt → Ge + C2H5⁻", "note": "One determinant may give only part of the spin–orbit lowering of the free Ge, so thresholds that produce it may be too high.", "ωB97M-V": 2.67, "PBE0-D3(BJ)": 2.79, "r²SCAN-D4": 2.74, "B2GP-PLYP-D3(BJ)": 2.76, "CCSD(T)": 2.64}, {"member": "e⁻ + GeEtCl → GeCl + C2H5⁻", "ωB97M-V": 2.78, "PBE0-D3(BJ)": 2.86, "r²SCAN-D4": 2.77, "B2GP-PLYP-D3(BJ)": 2.87, "CCSD(T)": 2.8}, {"member": "e⁻ + GeEtCl2 → GeCl2 + C2H5⁻", "ωB97M-V": 1.36, "PBE0-D3(BJ)": 1.59, "r²SCAN-D4": 1.56, "B2GP-PLYP-D3(BJ)": 1.51, "CCSD(T)": 1.41}, {"member": "e⁻ + GeEtCl3 → GeCl3 + C2H5⁻", "ωB97M-V": 3.48, "PBE0-D3(BJ)": 3.51, "r²SCAN-D4": 3.37, "B2GP-PLYP-D3(BJ)": 3.6, "CCSD(T)": 3.58}], "agreement": {"margin": 0.05, "all methods": {"on_each_member's_sign": {"agree": 4, "disagree": 0}, "on_each_pair's_order": {"agree": 5, "disagree": 0, "too_close_to_tell": 1}}, "PBE0-D3(BJ) against ωB97M-V": {"on_each_member's_sign": {"agree": 4, "disagree": 0}, "on_each_pair's_order": {"agree": 6, "disagree": 0}, "mean_difference": 0.115, "mean_absolute_difference_as_percent_of_the_mean_size": 4.5, "mean_absolute_difference_in_changes_between_members_as_percent_of_their_mean_size": 9.9}, "r²SCAN-D4 against ωB97M-V": {"on_each_member's_sign": {"agree": 4, "disagree": 0}, "on_each_pair's_order": {"agree": 5, "disagree": 0, "too_close_to_tell": 1}, "mean_difference": 0.0375, "mean_absolute_difference_as_percent_of_the_mean_size": 3.8, "mean_absolute_difference_in_changes_between_members_as_percent_of_their_mean_size": 15.6}, "B2GP-PLYP-D3(BJ) against ωB97M-V": {"on_each_member's_sign": {"agree": 4, "disagree": 0}, "on_each_pair's_order": {"agree": 6, "disagree": 0}, "mean_difference": 0.113, "mean_absolute_difference_as_percent_of_the_mean_size": 4.4, "mean_absolute_difference_in_changes_between_members_as_percent_of_their_mean_size": 3.2}, "CCSD(T) against ωB97M-V": {"on_each_member's_sign": {"agree": 4, "disagree": 0}, "on_each_pair's_order": {"agree": 6, "disagree": 0}, "mean_difference": 0.035, "mean_absolute_difference_as_percent_of_the_mean_size": 1.9, "mean_absolute_difference_in_changes_between_members_as_percent_of_their_mean_size": 6.5}}}, {"quantity": "the threshold at 0 K of dissociative ionisation, in eV", "methods_and_checks": ["A threshold is the least energy that an electron has to bring for the parts at rest, with no barrier or resonance calculated, and a negative one means that the step gives out energy. Single points in PySCF, in a triple-zeta basis with diffuse functions (quadruple zeta for CCSD(T)), on ωB97X-D3(BJ) structures, with a shared spin–orbit shift and, unless the value is vertical, zero-point energy. A member may never have been made. Each ion has the lowest form that any start reached. Other isomers weren't searched for, and may lie lower. The check that follows covers only the members that are marked as within it. On 16 measured thresholds of dissociative ionisation (of halomethanes, three hydrides and three carbonyls), ωB97M-V is off by a mean of 0.25 eV (2.1%), which passes the limit of 3% that was set beforehand, as do its trends."], "members": [{"member": "e⁻ + GeEt → Ge⁺ + C2H5 + 2 e⁻", "ωB97M-V": 10.08, "PBE0-D3(BJ)": 10.23, "r²SCAN-D4": 10.25, "B2GP-PLYP-D3(BJ)": 10.14, "CCSD(T)": 10.21}, {"member": "e⁻ + GeEtCl → GeCl⁺ + C2H5 + 2 e⁻", "ωB97M-V": 9.84, "PBE0-D3(BJ)": 9.89, "r²SCAN-D4": 9.81, "B2GP-PLYP-D3(BJ)": 9.87, "CCSD(T)": 9.95}, {"member": "e⁻ + GeEtCl2 → GeCl2⁺ + C2H5 + 2 e⁻", "ωB97M-V": 11.24, "PBE0-D3(BJ)": 11.22, "r²SCAN-D4": 11.12, "B2GP-PLYP-D3(BJ)": 11.26, "CCSD(T)": 11.34}, {"member": "e⁻ + GeEtCl3 → GeCl3⁺ + C2H5 + 2 e⁻", "ωB97M-V": 11.72, "PBE0-D3(BJ)": 11.65, "r²SCAN-D4": 11.53, "B2GP-PLYP-D3(BJ)": 11.72, "CCSD(T)": 11.79}], "agreement": {"margin": 0.05, "all methods": {"on_each_member's_sign": {"agree": 4, "disagree": 0}, "on_each_pair's_order": {"agree": 6, "disagree": 0}}, "PBE0-D3(BJ) against ωB97M-V": {"on_each_member's_sign": {"agree": 4, "disagree": 0}, "on_each_pair's_order": {"agree": 6, "disagree": 0}, "mean_difference": 0.0275, "mean_absolute_difference_as_percent_of_the_mean_size": 0.7, "mean_absolute_difference_in_changes_between_members_as_percent_of_their_mean_size": 10.7}, "r²SCAN-D4 against ωB97M-V": {"on_each_member's_sign": {"agree": 4, "disagree": 0}, "on_each_pair's_order": {"agree": 6, "disagree": 0}, "mean_difference": -0.0425, "mean_absolute_difference_as_percent_of_the_mean_size": 1.2, "mean_absolute_difference_in_changes_between_members_as_percent_of_their_mean_size": 17.2}, "B2GP-PLYP-D3(BJ) against ωB97M-V": {"on_each_member's_sign": {"agree": 4, "disagree": 0}, "on_each_pair's_order": {"agree": 6, "disagree": 0}, "mean_difference": 0.0275, "mean_absolute_difference_as_percent_of_the_mean_size": 0.3, "mean_absolute_difference_in_changes_between_members_as_percent_of_their_mean_size": 2.8}, "CCSD(T) against ωB97M-V": {"on_each_member's_sign": {"agree": 4, "disagree": 0}, "on_each_pair's_order": {"agree": 6, "disagree": 0}, "mean_difference": 0.102, "mean_absolute_difference_as_percent_of_the_mean_size": 1.0, "mean_absolute_difference_in_changes_between_members_as_percent_of_their_mean_size": 2.8}}}, {"quantity": "the threshold at 0 K of dissociative attachment, with the electron on what remains, in eV", "methods_and_checks": ["A threshold is the least energy that an electron has to bring for the parts at rest, with no barrier or resonance calculated, and a negative one means that the step gives out energy. Single points in PySCF, in a triple-zeta basis with diffuse functions (quadruple zeta for CCSD(T)), on ωB97X-D3(BJ) structures, with a shared spin–orbit shift and, unless the value is vertical, zero-point energy. A member may never have been made. Each ion has the lowest form that any start reached. Other isomers weren't searched for, and may lie lower. Thresholds of attachment aren't checked against measurements."], "members": [{"member": "e⁻ + GeEt → Ge⁻ + C2H5", "ωB97M-V": 1.27, "PBE0-D3(BJ)": 1.09, "r²SCAN-D4": 0.86, "B2GP-PLYP-D3(BJ)": 1.26, "CCSD(T)": 1.14}, {"member": "e⁻ + GeEtCl → GeCl⁻ + C2H5", "ωB97M-V": 1.31, "PBE0-D3(BJ)": 1.14, "r²SCAN-D4": 0.93, "B2GP-PLYP-D3(BJ)": 1.29, "CCSD(T)": 1.28}, {"member": "e⁻ + GeEtCl2 → GeCl2⁻ + C2H5", "ωB97M-V": -0.31, "PBE0-D3(BJ)": -0.28, "r²SCAN-D4": -0.4, "B2GP-PLYP-D3(BJ)": -0.25, "CCSD(T)": -0.25}, {"member": "e⁻ + GeEtCl3 → GeCl3⁻ + C2H5", "ωB97M-V": -0.64, "PBE0-D3(BJ)": -0.61, "r²SCAN-D4": -0.78, "B2GP-PLYP-D3(BJ)": -0.55, "CCSD(T)": -0.49}], "agreement": {"margin": 0.05, "all methods": {"on_each_member's_sign": {"agree": 4, "disagree": 0}, "on_each_pair's_order": {"agree": 5, "disagree": 0, "too_close_to_tell": 1}}, "PBE0-D3(BJ) against ωB97M-V": {"on_each_member's_sign": {"agree": 4, "disagree": 0}, "on_each_pair's_order": {"agree": 5, "disagree": 0, "too_close_to_tell": 1}, "mean_difference": -0.0725, "mean_absolute_difference_as_percent_of_the_mean_size": 11.6, "mean_absolute_difference_in_changes_between_members_as_percent_of_their_mean_size": 11.2}, "r²SCAN-D4 against ωB97M-V": {"on_each_member's_sign": {"agree": 4, "disagree": 0}, "on_each_pair's_order": {"agree": 5, "disagree": 0, "too_close_to_tell": 1}, "mean_difference": -0.255, "mean_absolute_difference_as_percent_of_the_mean_size": 28.9, "mean_absolute_difference_in_changes_between_members_as_percent_of_their_mean_size": 16.2}, "B2GP-PLYP-D3(BJ) against ωB97M-V": {"on_each_member's_sign": {"agree": 4, "disagree": 0}, "on_each_pair's_order": {"agree": 5, "disagree": 0, "too_close_to_tell": 1}, "mean_difference": 0.03, "mean_absolute_difference_as_percent_of_the_mean_size": 5.1, "mean_absolute_difference_in_changes_between_members_as_percent_of_their_mean_size": 5.4}, "CCSD(T) against ωB97M-V": {"on_each_member's_sign": {"agree": 4, "disagree": 0}, "on_each_pair's_order": {"agree": 5, "disagree": 0, "too_close_to_tell": 1}, "mean_difference": 0.0125, "mean_absolute_difference_as_percent_of_the_mean_size": 10.5, "mean_absolute_difference_in_changes_between_members_as_percent_of_their_mean_size": 12.5}}}]}